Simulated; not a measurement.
{"material": "amorphous Si₇₈La₂₂ oxynitride with 16% N", "family": "silicate glasses and oxynitrides", "design": {"base": "Si", "second": "La", "second_percent": 22, "third": null, "third_percent": 0, "fourth": null, "fourth_percent": 0, "nitrogen": 16}, "nominal_atomic_percent": {"La": 8.0, "N": 10.18, "O": 53.45, "Si": 28.36}, "method": "One cell of this glass, which learned potentials quenched from the melt and DFT then relaxed. One cell's values scatter about the glass's. Springs kept the hot anions from pairing. So fast a quench leaves more disorder than a real glass has, and the composition may really crystallise or unmix. VASP then calculated the cells in r²SCAN+rVV10 at one k-point, without spin. A cell counts as relaxed if no force is over 0.15 eV/Å. A learned potential proposes how the ions follow a strain or a field, and directions in which it slides are pinned. That can leave one cell's modulus a fifth too high. The moduli are Voigt's averages, an upper bound. Neighbours are counted within 1.32 times the cation's usual distance to its three nearest anions, and their means are over the cations. The mean bond length averages each kind of bond's median. The formation energy is from the elements' crystals and molecules, whose runs had their own cutoff and k-meshes, with no correction. The electrons' responses are plain r²SCAN's. The spectrum is of independent electrons on a finer mesh, with the empty bands raised by HSE06's shift. Tauc's line is fitted where α is 30,000 to 200,000 per cm, and no gap is given where it ends well below the cells' lowest transitions. The index is at 633 nm, from ε∞ in a finite field, with that spectrum's dispersion.", "check_against_measurements": {"summary": "Against measurements on dense films and bulk glasses of oxides and oxynitrides, this method's mean error, and its root-mean-square error in a change, were: density 1% low and 5% (45 cases); Young's modulus 18% low and 21% (29 cases); index 1% high and 3% (34 cases); dielectric constant κ 3% low and 37% (76 cases); Tauc gap 13% low and 23% (31 cases, and 1 with no value). Over amorphous materials of all sorts, they were 1% high and 2% for 50 bond lengths, and 1% high and 13% for 53 coordination numbers. No formation energy or thermal conductivity was compared.", "properties": {"density": {"bar": "met", "least_change_taken_as_resolved": "12%"}, "Young's modulus": {"bar": "missed, with an error in a change of 21% (23% among films), against a bar of 11% and 64% for predicting no change", "least_change_taken_as_resolved": "26%"}, "refractive index": {"bar": "missed, with an error in a change of 4.1% among films, against a bar of 3.5% and 19% for predicting no change", "least_change_taken_as_resolved": "7%"}, "dielectric constant κ": {"bar": "missed, with an error in a change of 37% (45% among films), against a bar of 15% and 90% for predicting no change", "least_change_taken_as_resolved": "45%"}, "Tauc gap": {"bar": "missed, with an error in a change of 23%, against a bar of 9% and 39% for predicting no change", "least_change_taken_as_resolved": "26%"}, "mean bond length": {"bar": "missed, with an error in a change of 2.7% among films, against a bar of 2% and 22% for predicting no change", "least_change_taken_as_resolved": "4%"}, "mean coordination number": {"bar": "missed, with an error in a change of 13% (15% among films), against a bar of 10% and 69% for predicting no change", "least_change_taken_as_resolved": "17%"}}}, "atoms_in_the_cell": {"La": 8, "N": 10, "O": 53, "Si": 28}, "density_g_per_cm3": 3.339, "youngs_modulus_gpa": 74.548, "mean_coordination": 4.5, "mean_bond_length_angstrom": 1.913, "formation_energy_ev_per_atom": -2.814, "static_dielectric_constant": 8.074, "refractive_index": 1.676, "tauc_gap_ev": 5.802, "bulk_modulus_gpa": 49.363, "shear_modulus_gpa": 29.86, "electronic_dielectric_constant": 2.764, "hse06_gap_between_levels_at_gamma_ev": 5.174, "failures": [], "structure_from_the_learned_potential": {"cubic_cell_side_angstrom": 11.272, "positions_angstrom": {"La": [[6.421, 6.655, 6.966], [4.775, 0.389, 2.123], [9.058, 9.574, 7.649], [1.542, 1.379, 3.623], [3.603, 10.771, 8.817], [6.755, 4.437, 11.153], [3.08, 2.887, 11.004], [6.479, 1.682, 7.178]], "N": [[7.414, 8.786, 10.713], [8.11, 2.76, 9.644], [7.017, 0.432, 11.017], [11.218, 9.247, 6.409], [10.197, 4.811, 5.631], [8.649, 10.214, 1.447], [0.089, 10.202, 0.843], [9.67, 0.973, 11.111], [9.838, 4.845, 8.425], [2.239, 7.473, 5.588]], "O": [[4.136, 0.591, 11.072], [6.019, 10.868, 4.268], [1.129, 10.762, 4.543], [5.36, 1.616, 9.124], [2.118, 10.219, 10.453], [2.517, 3.245, 2.288], [5.424, 2.5, 0.473], [10.415, 0.877, 2.439], [10.394, 8.383, 2.415], [4.899, 0.069, 6.645], [8.243, 9.291, 3.955], [2.477, 4.649, 5.832], [7.965, 10.899, 6.05], [3.744, 0.721, 4.278], [9.32, 5.475, 3.176], [6.999, 8.557, 8.106], [10.013, 2.297, 4.606], [4.502, 5.817, 5.516], [0.799, 3.419, 8.001], [7.875, 3.816, 4.603], [2.822, 5.791, 3.38], [9.936, 8.029, 11.116], [4.083, 9.392, 4.904], [4.414, 8.159, 7.238], [1.071, 1.285, 0.112], [1.966, 5.232, 0.878], [8.335, 0.237, 8.686], [8.712, 2.907, 6.942], [2.447, 9.902, 6.777], [8.086, 0.751, 3.642], [11.128, 7.017, 4.576], [8.79, 6.925, 6.837], [8.162, 6.118, 10.796], [0.507, 4.736, 3.243], [11.18, 1.15, 8.962], [6.903, 4.778, 2.167], [0.127, 6.672, 7.151], [1.031, 0.816, 6.742], [4.444, 4.731, 10.469], [2.503, 1.732, 8.877], [7.119, 4.688, 8.073], [2.425, 0.033, 1.814], [2.981, 6.847, 10.185], [11.122, 3.321, 10.437], [3.962, 5.39, 8.021], [0.821, 5.567, 9.835], [1.052, 7.593, 0.559], [5.106, 9.558, 9.835], [5.579, 6.913, 9.495], [8.042, 7.641, 1.747], [5.96, 9.946, 1.515], [8.796, 2.983, 2.349], [4.819, 3.267, 6.561]], "Si": [[5.573, 1.255, 10.669], [1.658, 6.359, 10.989], [2.922, 6.019, 4.981], [7.625, 10.711, 4.512], [7.174, 10.143, 0.493], [9.217, 3.453, 5.5], [0.525, 7.709, 5.931], [8.305, 1.12, 10.042], [6.213, 8.497, 9.533], [1.959, 4.75, 2.462], [4.202, 6.009, 9.519], [3.365, 8.641, 6.169], [11.052, 8.533, 0.91], [3.957, 4.565, 6.594], [1.036, 10.499, 6.107], [8.386, 7.551, 0.122], [8.82, 8.843, 2.5], [0.014, 4.331, 9.145], [9.992, 5.867, 7.027], [9.281, 1.731, 3.24], [1.577, 10.953, 0.458], [4.608, 10.92, 5.137], [8.441, 3.823, 8.392], [8.127, 4.355, 3.034], [9.994, 11.173, 1.12], [1.123, 1.795, 8.07], [10.638, 5.546, 4.126], [11.04, 1.697, 10.479]]}}, "structure_relaxed_by_dft": {"cubic_cell_side_angstrom": 11.28, "positions_angstrom": {"La": [[6.419, 6.622, 6.972], [4.752, 0.377, 2.134], [9.039, 9.614, 7.604], [1.527, 1.388, 3.682], [3.586, 10.808, 8.828], [6.772, 4.4, 11.231], [3.061, 2.888, 11.051], [6.462, 1.749, 7.192]], "N": [[7.386, 8.774, 10.741], [8.107, 2.764, 9.657], [7.021, 0.434, 11.026], [11.229, 9.264, 6.438], [10.233, 4.787, 5.642], [8.662, 10.217, 1.428], [0.087, 10.197, 0.827], [9.688, 0.972, 11.104], [9.841, 4.859, 8.436], [2.237, 7.497, 5.588]], "O": [[4.123, 0.592, 11.084], [6.028, 10.91, 4.271], [1.138, 10.746, 4.546], [5.367, 1.611, 9.14], [2.143, 10.206, 10.478], [2.461, 3.234, 2.291], [5.408, 2.483, 0.498], [10.451, 0.883, 2.419], [10.405, 8.391, 2.421], [4.919, 0.083, 6.661], [8.264, 9.345, 3.95], [2.435, 4.677, 5.847], [7.989, 10.987, 6.022], [3.744, 0.74, 4.3], [9.269, 5.512, 3.24], [7.038, 8.528, 8.111], [10.067, 2.26, 4.613], [4.483, 5.807, 5.512], [0.785, 3.435, 7.972], [7.912, 3.753, 4.645], [2.796, 5.775, 3.383], [9.924, 8.003, 11.144], [4.092, 9.42, 4.91], [4.444, 8.147, 7.214], [1.08, 1.271, 0.092], [1.962, 5.23, 0.872], [8.353, 0.225, 8.703], [8.787, 2.857, 6.974], [2.459, 9.907, 6.794], [8.101, 0.78, 3.589], [11.128, 7.026, 4.593], [8.784, 6.9, 6.794], [8.122, 6.108, 10.821], [0.454, 4.761, 3.204], [11.205, 1.154, 8.942], [6.869, 4.722, 2.241], [0.121, 6.686, 7.159], [1.079, 0.837, 6.724], [4.473, 4.718, 10.475], [2.502, 1.779, 8.898], [7.133, 4.627, 7.992], [2.409, 0.051, 1.83], [3.0, 6.841, 10.195], [11.158, 3.318, 10.421], [3.963, 5.396, 8.026], [0.843, 5.568, 9.824], [1.049, 7.591, 0.546], [5.141, 9.61, 9.771], [5.578, 6.926, 9.484], [8.041, 7.653, 1.768], [5.965, 9.967, 1.533], [8.863, 3.024, 2.364], [4.756, 3.253, 6.557]], "Si": [[5.57, 1.242, 10.685], [1.666, 6.363, 10.987], [2.9, 6.037, 4.983], [7.639, 10.77, 4.485], [7.172, 10.154, 0.495], [9.276, 3.411, 5.529], [0.522, 7.73, 5.942], [8.308, 1.121, 10.051], [6.223, 8.506, 9.524], [1.92, 4.751, 2.458], [4.221, 6.001, 9.527], [3.377, 8.65, 6.169], [11.055, 8.528, 0.907], [3.919, 4.573, 6.599], [1.05, 10.505, 6.118], [8.365, 7.546, 0.137], [8.834, 8.863, 2.496], [0.017, 4.344, 9.135], [10.002, 5.865, 7.021], [9.328, 1.743, 3.227], [1.582, 10.953, 0.466], [4.62, 10.944, 5.152], [8.468, 3.808, 8.399], [8.129, 4.344, 3.087], [10.007, 11.179, 1.106], [1.135, 1.82, 8.056], [10.625, 5.562, 4.142], [11.058, 1.69, 10.467]]}}, "run_times": ["melt and quench on the learned potential PET-MAD-S 1.6 (with VASP's single points, to correct its pressure), 6 runs (99 atoms): 4,576 to 8,301 s each on 4 vCPUs (AMD EPYC, Intel Xeon).", "r²SCAN+rVV10 relaxation in VASP, 6 runs (99 atoms): 352 to 3,133 s each on 16 vCPUs (AMD EPYC, Intel Xeon).", "r²SCAN response to a field in VASP, 4 runs (99 atoms): 1,913 to 2,752 s each on 16 vCPUs (AMD EPYC).", "r²SCAN+rVV10 force constants in VASP, 4 runs (99 atoms): 773 to 916 s each on 16 vCPUs (AMD EPYC, Intel Xeon).", "r²SCAN+rVV10 elastic constants in VASP, 6 runs (99 atoms): 905 to 3,067 s each on 16 vCPUs (AMD EPYC, Intel Xeon).", "HSE06 levels in VASP, 4 runs (99 atoms): 237 to 408 s each on 16 vCPUs (AMD EPYC).", "r²SCAN optical spectrum in VASP, 4 runs (99 atoms): 468 to 1,262 s each on 16 vCPUs (AMD EPYC, Intel Xeon).", "r²SCAN response to a field in VASP (again, by damped steps, as the Born charges had missed their sum rule) (99 atoms): 3,582 s on 16 vCPUs (AMD EPYC)."]}